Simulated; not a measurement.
{"material": "amorphous SiO₂/largely crystalline HfO₂ with an oxide layer of 50% Mg and 50% Sc, at 10.9×10¹⁴ cations/cm²", "family": "thinner and thicker dipole layers between amorphous silica and largely crystalline hafnia", "design": {"dopant": "Sc", "codopant": "Mg", "share": 50, "cations": 12}, "added_cations_1e14_per_cm2": {"Mg": 5.44, "Sc": 5.44}, "method": "Learned potentials made this structure. NEP89 quenched the two films, and PET-MAD relaxed them, and then, with every mass set to 25 u, melted the middle of the stack at 5000 K, held it at 3200 K for 4.5 ps, cooled it to 1400 K in 9 ps and then to 100 K, and relaxed it. r²SCAN at 500 eV (PAW, Γ point, dipole correction) then relaxed it for up to 12 steps, towards 0.12 eV/Å. Atoms tagged 0 stayed where the potentials put them, and those tagged 2 moved as one body. The undoped stacks' and crystalline oxides' values were calculated beforehand in the DFT code, with the same PAW files. A threshold shift is the vacuum step of a blank, which is the same stack with a layer of HfO₂, less this stack's. The blank's layer has as many cations as this one. What HSE06 adds to the blank is taken from a blank with eight. No cell was tested for whether bonds still join the silica to the hafnia.", "check_against_measurements": "At this dose the method failed its check. With La, Al and Y, mean shifts from the blank were 0.37 V off, where predicting no shift gives 0.29, though the three came out in the measured order. From the stack with no layer, which wasn't the check's zero, they were 0.20 V off. The measured values were interpolated or scaled from other doses, and the other elements and quantities are unchecked at this one. Measured with Mg alone, in other stacks: −0.2 V (Ritzenthaler et al., ICICDT 2015) and −0.5 V (Sato et al., VLSI Symposium 2008), both at unknown doses. Measured with Sc alone, in other stacks: −0.05 V for a whole film of its oxide, with fixed charge taken out (Adachi et al., ECS Transactions 11(4), 157, 2007).", "limits": "There is no silicon channel, gate metal or fixed charge, and the layer was put at the interface by hand. The potentials have no explicit long-range electrostatics. PET-MAD's energies favour large dipoles more than r²SCAN's do, so it probably exaggerates differences between layers. The slab's free faces can set its gap. The melt's height is fixed by an assumed volume for each oxide, which the added thickness mostly repeats.", "note": "This is one small glass. Its step scatters from glass to glass by 0.6 to 1.2 V, depending on the layer, so only the mean of many is a prediction. A state's shares are as the DFT code divides it among the atoms, and another division would give other shares.", "zero_of_the_shifts": "The blank only adds HfO₂ to HfO₂, which should shift nothing, yet its vacuum step lies 0.41 ± 0.05 V from that of the stack with no layer, for an unknown cause. So the zero of these shifts is unsure by about that much, and those from the blank were mostly more negative than the measured ones.", "threshold_shift_of_all_cells_V": {"mean": -0.558, "standard_error": 0.078, "cells": 127, "mean_from_the_stack_with_no_layer": -0.146}, "r2SCAN": {"vacuum_step_hafnia_less_silica_eV": -1.225, "slab_gap_eV": 4.569, "highest_filled_state_shares": {"O": 0.95, "Si": 0.0, "Hf": 0.03, "Sc": 0.02, "Mg": 0.01}, "lowest_empty_state_shares": {"O": 0.4, "Si": 0.0, "Hf": 0.59, "Sc": 0.01, "Mg": 0.0}, "threshold_shift_V": -0.339, "largest_force_left_eV_per_angstrom": 0.07, "dopants": {"Mg": {"effective_coordination_number": 4.15, "oxygen_bond_angstrom": 2.022, "share_of_its_oxygens_on_Si": 0.45, "share_of_its_oxygens_on_Hf": 0.55}, "Sc": {"effective_coordination_number": 5.12, "oxygen_bond_angstrom": 2.09, "share_of_its_oxygens_on_Si": 0.5, "share_of_its_oxygens_on_Hf": 0.41}}, "Si_O_Si_bridges": 40, "oxygens_on_one_Si": 16, "O_O_bonds": 0}, "structure_from_the_learned_potentials": {"cell_angstrom": [10.5, 10.5, 29.0], "elements": "O O O O O O Si O O O O O Si Si O O Si O O Si O O Si Si O O O Si O Si Si O O O O O Si O O O Si O O Si Si Si O Si Si Si Si Si O O Si Si O O O O O Si O O Si O O O O O O O Hf O Hf Hf O Hf Hf Hf O Hf O O O O O O O Hf Hf O Hf Hf O O O O Hf O O O Hf O O O O Hf O O O O O Hf O O O Hf Hf Hf O Hf O O O Hf Hf O O O O O O O O O O Hf Hf O O O Hf O O O Sc Mg O Mg O O O O O Mg Mg O Sc O Mg O O Sc O Sc Mg O Sc Sc O", "tags": "110111010000111101000011111101010110011010100010111110011111100110000001211121212222122121212111212211212112111221112111122221221122122221211122111111111111111111111111111", "positions_angstrom": [[4.92, 6.601, 16.47], [3.237, 8.201, 12.178], [5.738, 10.232, 6.15], [4.406, 4.926, 10.352], [1.462, 6.993, 16.852], [4.726, 2.281, 9.789], [6.43, 6.566, 7.378], [1.304, 9.47, 11.133], [1.25, 0.537, 7.263], [0.655, 1.933, 5.142], [3.642, 8.702, 6.588], [6.142, 5.999, 8.9], [5.084, 3.485, 10.839], [4.939, 6.409, 9.886], [10.06, 1.297, 8.933], [3.045, 7.904, 14.85], [0.728, 7.141, 7.779], [2.214, 1.812, 9.333], [9.621, 7.134, 5.232], [8.644, 1.46, 8.117], [10.139, 5.967, 7.536], [3.02, 0.403, 5.47], [0.327, 6.145, 12.958], [8.342, 10.047, 11.6], [10.193, 2.092, 13.699], [7.853, 1.014, 11.16], [10.444, 7.221, 11.81], [10.37, 3.233, 12.522], [0.461, 9.756, 5.037], [6.42, 7.901, 12.344], [0.999, 1.764, 8.299], [0.018, 6.974, 14.355], [2.16, 6.698, 7.126], [0.762, 7.529, 9.372], [4.491, 3.169, 12.285], [4.944, 6.432, 6.663], [1.363, 0.512, 5.646], [7.847, 2.522, 9.027], [7.017, 9.145, 11.528], [7.773, 0.113, 7.891], [3.681, 1.084, 9.455], [8.379, 9.39, 5.72], [10.288, 4.308, 18.116], [7.14, 9.61, 6.777], [4.124, 10.233, 6.527], [3.674, 7.267, 7.298], [6.812, 9.711, 18.192], [10.28, 2.947, 6.127], [0.238, 8.367, 10.663], [4.884, 5.583, 15.198], [2.749, 9.744, 11.822], [7.948, 2.553, 10.645], [1.882, 5.721, 13.13], [0.056, 8.493, 7.183], [9.87, 8.713, 5.73], [3.988, 7.781, 13.549], [8.863, 10.09, 13.167], [9.374, 9.256, 10.598], [2.69, 0.06, 13.196], [9.948, 4.777, 12.989], [9.355, 3.054, 11.263], [9.252, 5.818, 6.18], [8.962, 2.128, 6.665], [5.543, 7.114, 11.212], [9.924, 4.18, 16.482], [9.746, 4.379, 5.536], [3.961, 7.389, 8.894], [6.796, 8.162, 7.441], [7.65, 5.815, 6.585], [4.055, 0.388, 8.021], [0.745, 3.134, 7.443], [3.646, 10.484, 10.657], [5.066, 6.724, 22.433], [10.157, 6.886, 18.516], [5.026, 0.461, 18.191], [8.459, 5.706, 18.671], [5.066, 2.84, 23.906], [6.8, 8.414, 19.842], [3.316, 4.136, 23.536], [1.488, 0.48, 18.288], [1.566, 2.84, 23.908], [6.817, 9.387, 23.534], [10.316, 0.357, 22.148], [6.816, 2.886, 21.952], [5.125, 10.075, 16.206], [5.069, 8.092, 23.904], [5.066, 0.032, 23.958], [4.857, 2.222, 16.525], [3.314, 2.885, 21.951], [1.613, 5.86, 18.615], [3.316, 9.386, 23.534], [1.567, 7.024, 20.278], [6.814, 4.136, 23.536], [10.312, 3.02, 19.856], [5.026, 9.591, 19.871], [3.391, 7.076, 18.485], [3.316, 0.358, 22.144], [6.9, 1.774, 18.157], [8.564, 6.722, 22.434], [10.32, 8.137, 21.948], [5.088, 1.754, 20.158], [8.51, 1.724, 20.248], [10.316, 9.384, 23.535], [1.532, 1.747, 20.257], [3.317, 5.609, 22.147], [8.325, 8.021, 15.665], [5.035, 4.296, 19.972], [1.566, 6.722, 22.432], [3.231, 4.515, 18.106], [8.864, 3.024, 16.044], [9.017, 5.57, 16.453], [8.567, 8.091, 23.905], [8.566, 0.033, 23.963], [6.769, 3.037, 19.803], [6.302, 4.796, 15.222], [10.346, 9.534, 18.003], [10.317, 2.884, 21.954], [8.608, 0.416, 18.387], [10.31, 8.427, 19.847], [3.272, 3.144, 19.842], [1.629, 1.156, 16.352], [5.067, 1.473, 22.433], [3.317, 8.135, 21.949], [1.566, 5.282, 23.959], [5.066, 5.282, 23.961], [5.072, 5.804, 18.586], [1.566, 1.472, 22.436], [8.568, 2.842, 23.909], [6.837, 6.963, 18.39], [8.531, 4.24, 20.015], [8.562, 5.282, 23.962], [6.815, 5.608, 22.146], [1.509, 4.284, 19.994], [6.82, 8.137, 21.948], [1.566, 8.091, 23.903], [6.819, 0.36, 22.146], [1.567, 0.032, 23.961], [3.295, 8.534, 19.885], [10.315, 4.136, 23.538], [1.535, 9.564, 19.958], [5.126, 7.019, 20.293], [8.598, 9.529, 19.95], [8.568, 1.474, 22.437], [10.314, 5.608, 22.148], [10.269, 1.644, 18.371], [3.142, 2.313, 14.542], [8.613, 1.247, 14.682], [1.526, 1.218, 14.258], [8.46, 0.238, 16.336], [7.765, 6.202, 15.014], [0.904, 4.244, 15.804], [8.485, 6.998, 20.332], [3.49, 4.722, 15.287], [6.696, 1.773, 14.672], [5.405, 8.62, 13.48], [9.045, 8.268, 13.848], [3.609, 8.243, 16.694], [3.244, 9.709, 18.038], [2.858, 2.896, 16.467], [6.751, 4.418, 18.087], [7.019, 9.312, 16.261], [3.19, 1.793, 18.337], [1.439, 3.132, 12.226], [6.732, 3.064, 16.374], [6.709, 3.513, 11.044], [2.979, 3.864, 13.205], [10.049, 7.692, 16.645], [7.559, 7.104, 13.173], [1.851, 6.109, 15.192], [4.816, 1.084, 14.82], [4.642, 6.252, 13.703]]}, "structure_after_r2SCAN": {"cell_angstrom": [10.5, 10.5, 29.0], "elements": "O O O O O O Si O O O O O Si Si O O Si O O Si O O Si Si O O O Si O Si Si O O O O O Si O O O Si O O Si Si Si O Si Si Si Si Si O O Si Si O O O O O Si O O Si O O O O O O O Hf O Hf Hf O Hf Hf Hf O Hf O O O O O O O Hf Hf O Hf Hf O O O O Hf O O O Hf O O O O Hf O O O O O Hf O O O Hf Hf Hf O Hf O O O Hf Hf O O O O O O O O O O Hf Hf O O O Hf O O O Sc Mg O Mg O O O O O Mg Mg O Sc O Mg O O Sc O Sc Mg O Sc Sc O", "tags": "110111010000111101000011111101010110011010100010111110011111100110000001211121212222122121212111212211212112111221112111122221221122122221211122111111111111111111111111111", "positions_angstrom": [[4.494, 6.692, 16.25], [3.0, 8.26, 11.992], [5.738, 10.232, 6.15], [4.282, 4.912, 10.255], [1.0, 7.13, 16.628], [4.704, 2.274, 9.743], [6.43, 6.566, 7.378], [1.095, 9.628, 11.054], [1.25, 0.537, 7.263], [0.655, 1.933, 5.142], [3.642, 8.702, 6.588], [6.142, 5.999, 8.9], [4.948, 3.493, 10.798], [4.882, 6.372, 9.83], [10.05, 1.319, 8.937], [2.702, 7.97, 14.625], [0.728, 7.141, 7.779], [2.204, 1.836, 9.328], [9.621, 7.134, 5.232], [8.644, 1.46, 8.117], [10.139, 5.967, 7.536], [3.02, 0.403, 5.47], [0.0, 6.246, 12.785], [8.142, 10.118, 11.464], [9.894, 2.194, 13.478], [7.643, 1.098, 11.083], [10.152, 7.366, 11.676], [10.122, 3.343, 12.332], [0.461, 9.756, 5.037], [6.195, 7.975, 12.23], [0.999, 1.764, 8.299], [-0.334, 7.046, 14.19], [2.16, 6.698, 7.126], [0.715, 7.594, 9.359], [4.276, 3.177, 12.208], [4.944, 6.432, 6.663], [1.363, 0.512, 5.646], [7.74, 2.529, 8.916], [6.804, 9.216, 11.414], [7.773, 0.113, 7.891], [3.655, 1.093, 9.424], [8.379, 9.39, 5.72], [9.792, 4.407, 17.882], [7.14, 9.61, 6.777], [4.124, 10.233, 6.527], [3.674, 7.267, 7.298], [6.32, 9.826, 17.919], [10.28, 2.947, 6.127], [0.06, 8.492, 10.554], [4.482, 5.644, 15.013], [2.568, 9.82, 11.715], [7.766, 2.618, 10.522], [1.553, 5.834, 12.96], [0.056, 8.493, 7.183], [9.87, 8.713, 5.73], [3.7, 7.824, 13.374], [8.651, 10.155, 13.026], [9.184, 9.372, 10.434], [2.559, 0.139, 13.103], [9.649, 4.869, 12.787], [9.184, 3.149, 11.036], [9.252, 5.818, 6.18], [8.962, 2.128, 6.665], [5.362, 7.117, 11.156], [9.476, 4.294, 16.247], [9.746, 4.379, 5.536], [3.961, 7.389, 8.894], [6.796, 8.162, 7.441], [7.65, 5.815, 6.585], [4.055, 0.388, 8.021], [0.745, 3.134, 7.443], [3.561, 10.495, 10.612], [4.538, 6.882, 22.169], [9.667, 6.984, 18.287], [4.532, 0.586, 17.898], [7.955, 5.82, 18.425], [4.537, 2.998, 23.642], [6.296, 8.549, 19.576], [2.787, 4.294, 23.272], [0.991, 0.599, 18.035], [1.038, 2.998, 23.645], [6.289, 9.545, 23.27], [9.788, 0.515, 21.884], [6.287, 3.044, 21.688], [4.643, 10.179, 15.938], [4.54, 8.25, 23.64], [4.537, 0.19, 23.694], [4.394, 2.295, 16.267], [2.786, 3.043, 21.687], [1.122, 5.983, 18.381], [2.788, 9.544, 23.27], [1.068, 7.168, 20.021], [6.285, 4.294, 23.272], [9.805, 3.144, 19.596], [4.524, 9.731, 19.597], [2.91, 7.199, 18.23], [2.788, 0.516, 21.88], [6.414, 1.886, 17.9], [8.036, 6.88, 22.17], [9.791, 8.295, 21.684], [4.574, 1.9, 19.894], [7.995, 1.857, 19.986], [9.788, 9.542, 23.271], [1.025, 1.885, 19.997], [2.789, 5.767, 21.883], [7.897, 8.14, 15.486], [4.526, 4.435, 19.735], [1.037, 6.88, 22.168], [2.729, 4.631, 17.859], [8.432, 3.138, 15.768], [8.563, 5.672, 16.227], [8.038, 8.249, 23.641], [8.037, 0.191, 23.699], [6.26, 3.163, 19.542], [5.895, 4.868, 15.027], [9.844, 9.641, 17.751], [9.788, 3.042, 21.69], [8.114, 0.535, 18.143], [9.807, 8.551, 19.59], [2.767, 3.276, 19.581], [1.166, 1.239, 16.089], [4.539, 1.631, 22.17], [2.789, 8.293, 21.685], [1.037, 5.44, 23.695], [4.537, 5.44, 23.697], [4.578, 5.927, 18.354], [1.037, 1.63, 22.172], [8.039, 3.0, 23.645], [6.336, 7.076, 18.148], [8.026, 4.373, 19.774], [8.034, 5.44, 23.698], [6.286, 5.766, 21.882], [1.002, 4.422, 19.756], [6.291, 8.295, 21.684], [1.037, 8.249, 23.639], [6.29, 0.518, 21.882], [1.038, 0.19, 23.698], [2.799, 8.668, 19.62], [9.786, 4.294, 23.274], [1.03, 9.697, 19.697], [4.611, 7.169, 20.042], [8.096, 9.659, 19.7], [8.04, 1.632, 22.173], [9.785, 5.766, 21.884], [9.77, 1.76, 18.116], [2.696, 2.456, 14.302], [8.233, 1.397, 14.454], [1.172, 1.275, 14.026], [7.996, 0.383, 16.09], [7.325, 6.314, 14.848], [0.474, 4.367, 15.614], [7.973, 7.134, 20.071], [3.092, 4.8, 15.095], [6.278, 1.823, 14.437], [5.145, 8.638, 13.36], [8.736, 8.351, 13.724], [3.203, 8.399, 16.449], [2.75, 9.834, 17.778], [2.394, 3.005, 16.229], [6.253, 4.518, 17.843], [6.567, 9.462, 15.976], [2.685, 1.92, 18.079], [1.182, 3.266, 12.004], [6.281, 3.118, 16.13], [6.563, 3.583, 10.989], [2.7, 4.0, 12.986], [9.609, 7.822, 16.453], [7.318, 7.156, 13.03], [1.466, 6.205, 15.022], [4.356, 1.191, 14.508], [4.285, 6.28, 13.503]]}, "run_times": ["melt and quench of 2 cells with the learned potential PET-MAD, 64 runs (171 atoms): 2,186 to 6,576 s each on 4 vCPUs (AMD EPYC, Intel Xeon).", "r²SCAN relaxation, 127 runs (171 atoms): 106 to 808 s each on 16 vCPUs (AMD EPYC, Intel Xeon).", "HSE06 single point, 4 runs (171 atoms): 643 to 748 s each on 16 vCPUs (AMD EPYC)."]}